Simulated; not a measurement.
{"formula": "TiPd", "space_group": "Pmma", "property": "surface energy and work function", "of": {"face": "(1 0 1)", "terminations": ["Pd, with Pd at 0.45 Å beneath it as cut", "Ti, with Ti at 0.37 Å beneath it as cut"]}, "method": {"name": "r²SCAN on a slab", "program": "dft", "known_error": "In our r²SCAN tests on four faces of Fe and Ni, work functions were 0.25 to 1.0 eV too low, and Fe's mean surface energy matched measurement; other magnets' are untested."}, "notes": ["The slab was started in the crystal's magnetic order, and no other was tried at the face.", "The surface stress is rough: in our test on one face of a metal, it went from 0.8 to 1.9 N/m with the mesh and the thickness.", "The moments are sizes, for each element's outermost atoms, however deep those lie. Each is within a sphere whose radius is about 0.4 of its atom's shortest bond, so a change in that bond at the face changes the value by that alone.", "The cut breaks 42.6 Ti–Pd (2.73 to 2.86 Å), 5.3 Pd–Pd (2.87 Å) and 5.3 Ti–Ti (2.93 Å) bonds per nm², for the two new faces together.", "The slab's two sides differ, so its energy and stress are their means, and any pair of numbers is in the order of the terminations.", "The slab is bare and stoichiometric. A learned potential (PET-OMat) chose its cut and starting positions, from which r²SCAN relaxed it, with its middle held. A reconstruction may have been missed, and no other thickness was tried.", "The remaining notes are on the crystal's structure and ground state.", "A real form can lie above another if it is made at high pressure or temperature. DFT can also misrank two forms, as r²SCAN puts rutile above anatase, and hcp Co above bcc.", "r²SCAN can give a metal moments that are too large, or that the real one lacks, and can choose the wrong order."], "caution": "The crystal's structure or ground state is in some doubt; see the notes after the results.", "structure": {"cell": {"a": 4.508, "b": 2.837, "c": 4.856}, "sites": [["Ti", "2e", 0.25, 0, 0.1934], ["Pd", "2f", 0.25, 0.5, 0.6822]], "relaxed_in": "r²SCAN", "starting_structure": "a calculated one from the Materials Project", "slab": {"atoms": 32, "thickness_A": 13.2, "surface_cell": {"a": 2.84, "b": 13.25, "gamma": 90.0}}}, "values": {"mean_surface_energy_J_per_m2": 1.94, "work_function_eV": [4.43, 3.71], "mean_tensile_surface_stress_averaged_over_directions_N_per_m": 0.6, "outer_atoms_move_out_from_slab_middle_A": [{"Pd": -0.27}, {"Ti": -0.1}], "moment_within_spheres_of_topmost_atoms_μB": [{"Ti": 0.36}, {"Ti": 1.16}], "their_moment_within_spheres_in_the_crystal_μB": [{"Ti": 0.7}, {"Ti": 0.7}]}, "ground_state": {"method": "r²SCAN", "program": "dft", "energy_above_hull_meV_per_atom": 6, "magnetic_order": "antiferromagnetic", "kind_of_order_is_decided_in_this_method": false}, "notes_on_the_results": {"notes": ["Another cut of this face gives 2.0 J/m², as the mean of its two sides.", "The remaining notes are on the crystal's structure and ground state.", "The crystal lies 6 meV per atom above another structure of this formula, one built by analogy in space group P31m.", "The magnetic order is undecided, since the lowest states are too close to rank with confidence."]}, "run_times": {"this_property": ["The learned potential PET-OMat, first guess at the structure, which DFT may not use (8 atoms): 10 s on 4 vCPUs (AMD EPYC).", "The learned potential PET-OMat, screening and relaxations of candidate slabs, 3 runs (at most 96 atoms): from 23 s (1 face) to 89 s (12 faces) on 16 vCPUs (Intel Xeon), summing to 2.5 min.", "r²SCAN relaxation in a fixed cell, 5 runs (spin-polarised, cell with vacuum): from 2.1 min (16 atoms, 104 k-points, 4 steps) to 20 min (32 atoms, 39 k-points, 4 steps) on 16 vCPUs (AMD EPYC), summing to 42 min.", "r²SCAN single point, 8 runs (spin-polarised): from 21 s (8 atoms, 1,680 k-points) to 21 min (32 atoms, 100 k-points, cell with vacuum) on 16 vCPUs (AMD EPYC), summing to 34 min.", "Together these used 21 vCPU-hours.", "These runs were for 5 cuts of its faces together."]}}